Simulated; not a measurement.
{"formula": "Cr", "space_group": "Im-3m", "property": "the elastic constants, and the bulk, shear and Young's moduli", "method": {"name": "small strains, starting from the crystal as relaxed in AM05", "program": "VASP 6.6.1", "run_in": "AM05", "as_run": ["VASP strained the relaxed crystal, in AM05."], "in_general": "The cell is strained slightly along each independent direction, its atoms are relaxed, and the elastic constants are read from the stresses, in the ground state's own method and magnetic order. The moduli are Hill's means for a dense polycrystal at 0 K. They say how a perfect crystal gives at first, and nothing of when it yields or breaks. Our DFT code, VASP or ABINIT gives the forces and stresses, and our own scripts fit the constants to them. Outside our DFT code they also relax the atoms, and they correct VASP's stress for its cutoff."}, "notes": ["VASP strained the relaxed crystal, in AM05."], "structure": {"cell": {"a": 2.811}, "sites": [["Cr", "2a", 0, 0, 0]], "relaxed_in": "AM05", "starting_structure": "a measured one from the Crystallography Open Database"}, "values": {"bulk_modulus_in_GPa": 283, "shear_modulus_in_GPa": 137, "Young's_modulus_in_GPa": 353}, "notes_on_the_results": {"notes": ["Elastic constants in GPa (atoms relaxed under strains of about 2%): C₁₁ = 540, C₁₂ = 154, C₄₄ = 108.", "A polycrystal, by Hill's mean: bulk modulus 283 GPa, shear modulus 137 GPa, Young's modulus 353 GPa, Poisson's ratio 0.29."]}, "run_times": {"this_calculation": ["The learned potential PET-OMat, finite-difference Hessian to precondition DFT's relaxation, 2 runs (1 atom): 1 s each on 4 vCPUs (AMD EPYC).", "VASP, AM05 relaxation in a fixed cell for the elastic constants, 2 runs (1 atom, 33×33×33 k-mesh, 1 step): 83 to 93 s each on 16 vCPUs (AMD EPYC).", "Together these used 47 vCPU-minutes."]}}